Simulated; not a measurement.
{"formula": "Pr2Ni2In", "space_group": "P4/mbm", "property": "orbital make-up of the electronic states", "method": {"name": "r²SCAN, with Löwdin's projections of the states", "program": "our DFT code", "known_error": "In our tests on 61 crystals, our DFT code and VASP agreed within 0.05 eV on a centre and 1 point on a share nine times in ten, but another choice of orbitals often changes a share by 10 to 60% of itself, and typically moves a centre by 0.1 eV, or by 0.3 for an early metal's d and 0.7 for a metal's p."}, "notes": ["Our DFT code projects the states on free atoms' orbitals, made orthogonal by Löwdin's method, and our own script averages over energy, so counts and shares are approximate.", "A shell's centre is the mean energy of the middle 80% of its filled states, over all its element's atoms, and its marks are the means around their 10% and 90% points. Its count includes its share of the bonds, so a formally empty shell has one too.", "Energies are from the Fermi level, and states are counted down to −12 eV, or −17 for Pr 5d, In 5s and In 5p. A shell may have gaps between its marks, so its centre is a mean and needn't be a level. Weight in a distant band can pull a mark far out, and the centre too.", "Densities of states are of both spins, and are converged to about 5%, except beside narrow peaks and in dips. Those at the Fermi level are averaged over about 0.1 eV, so beside a steep edge they take in its tail.", "The rest of the states lies in shells that aren't named, such as most elements' outer s, or in no orbital, as between the atoms. Most metals' empty p shells aren't projected on, so their neighbours' counts and shares take in part of that weight.", "The d shell of Pr is wide enough to take in part of the neighbours' states, so its weight in the filled states and at the Fermi level can be too high.", "These states are calculated without spin–orbit coupling, which would split In 5p.", "The remaining notes are on the crystal's structure and ground state.", "A real form can lie above another if it is made at high pressure or temperature. DFT can also misrank two forms, as r²SCAN puts rutile above anatase, and hcp Co above bcc.", "Pr is calculated as trivalent, with its 4f electrons held in the core, so their moment and levels are left out. Its PAW file is pslibrary's, regenerated with an added f projector that was set by agreement with VASP."], "structure": {"cell": {"a": 7.55, "c": 3.859}, "sites": [["Pr", "4g", 0.179, 0.679, 0], ["Ni", "4h", 0.3852, 0.8852, 0.5], ["In", "2b", 0, 0, 0.5]], "relaxed_in": "r²SCAN", "starting_structure": "a calculated one from the Materials Project"}, "values": {"filled_shells": {"Pr 5d": {"electrons_per_atom": 2.4, "centre_eV": -2.1, "lower_mark_eV": -4.5, "upper_mark_eV": -0.4}, "Ni 3d": {"electrons_per_atom": 8.9, "centre_eV": -1.65, "lower_mark_eV": -2.4, "upper_mark_eV": -0.9}, "In 5s": {"electrons_per_atom": 1.2, "centre_eV": -5.71, "lower_mark_eV": -6.6, "upper_mark_eV": -2.9}, "In 5p": {"electrons_per_atom": 2.2, "centre_eV": -1.98, "lower_mark_eV": -3.9, "upper_mark_eV": -0.4}}, "states_at_the_fermi_level_per_eV_per_atom": 0.65, "mean_states_per_eV_per_atom_in_ranges_from_the_fermi_level": {"−1.5 to 0 eV": 1.32, "−0.3 to 0 eV": 0.7, "0 to 0.3 eV": 0.68, "0 to 1.5 eV": 0.71}, "shares_at_the_fermi_level_percent": {"Pr 5d": 39, "Ni 3d": 28, "In 5p": 19, "In 5s": 1, "the rest": 13}, "states_at_the_fermi_level_per_eV_per_atom_of_its_element": {"Pr 5d": 0.64, "Ni 3d": 0.45, "In 5s": 0.045, "In 5p": 0.62}}, "ground_state": {"method": "r²SCAN", "program": "our DFT code", "energy_above_hull_meV_per_atom": 25, "magnetic_order_without_4f_moments": "none"}, "notes_on_the_results": {"notes": ["Within 1.5 eV of the Fermi level the density of states, per eV and atom and averaged over about 0.1 eV, is highest (3.15) at −1.20 eV. It stays above half of that from −1.38 to −0.98 eV. Within 1.5 eV of the Fermi level it is lowest (0.59) at +0.75 eV.", "The remaining notes are on the crystal's structure and ground state.", "The crystal lies 25 meV per atom above another structure of this formula, one built by analogy with a form of Sm₂Ni₂In, in space group Cmmm."]}, "run_times": {"this_property": ["Our DFT code, r²SCAN single point with density of states (10 atoms, 225 k-points, 1,377-point k-mesh for the density of states): 22 s on 16 vCPUs (AMD EPYC)."]}}